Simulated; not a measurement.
{"formula": "LaRhGeF", "space_group": "P4/nmm", "property": "relaxed structure and formation energy", "method": {"name": "r²SCAN", "program": "dft", "known_error": "On compounds other than oxides and halides in our tests, it missed measured formation enthalpies by 0.06 eV per atom and volumes by 1.6% on average. Its competing phases and elements may have used any of our builds. Put on one zero, their energies agreed within 0.13 meV per atom in nine of ten, but about one magnetic run in fifty ended in another state."}, "notes": ["A learned potential took the relaxation's first steps, and DFT finished it. No distortion of lower symmetry was looked for, except any that an order of spins or orbitals brings, so the crystal may be unstable against one.", "The hull is built from a list of measured and predicted phases of these elements, in the same method. Most of those were relaxed by a learned potential and then loosely by DFT, which in a few left the potential's cell as it was.", "In our tests the cohesive energies of 22 transition metals missed by 0.4 eV per atom on average, and a compound carries its elements' errors in proportion.", "The states at the Fermi level are averaged over about 0.1 eV.", "The formation energy is relative to double hcp La, fcc Rh, diamond Ge and F₂ molecules.", "Our list of phases has no other structure of this formula, so none was compared."], "structure": {"origin_choice": 2, "cell": {"a": 4.126, "c": 8.499}, "sites": [["La", "2c", 0.25, 0.25, 0.3165], ["Rh", "2a", 0.75, 0.25, 0], ["Ge", "2c", 0.25, 0.25, 0.8433], ["F", "2b", 0.75, 0.25, 0.5]], "relaxed_in": "r²SCAN", "before_relaxation": {"source": "a calculated one from the Alexandria database", "space_group": "P4/nmm", "origin_choice": 2, "cell": {"a": 4.164, "c": 8.492}, "sites": [["La", "2c", 0.25, 0.25, 0.3156], ["Rh", "2a", 0.75, 0.25, 0], ["Ge", "2c", 0.25, 0.25, 0.8409], ["F", "2b", 0.75, 0.25, 0.5]]}}, "values": {"formation_energy_eV_per_atom": -2.13, "energy_above_hull_meV_per_atom": 29, "cohesive_energy_eV_per_atom": 5.66, "band_gap_eV": 0.0, "states_at_fermi_level_per_eV_per_atom": 0.53, "unenhanced_sommerfeld_coefficient_mJ_per_K2_per_mol_of_atoms": 1.26, "density_g_per_cm3": 7.65, "volume_Å3_per_atom": 18.08, "magnetic_order": "none", "dimensions_of_bonding": 3, "is_polar": false, "nearest_neighbours_Å": {"Rh–Ge": 2.46, "La–F": 2.59}, "neighbours": {"La": "4 F at 2.59 Å, 4 Ge at 3.22 Å and 4 Rh at 3.39 Å", "Rh": "4 Ge at 2.46 Å, 4 Rh at 2.92 Å and 4 La at 3.39 Å", "Ge": "4 Rh at 2.46 Å and 4 La at 3.22 Å", "F": "4 La at 2.59 Å [FLa₄ tetrahedron]"}, "shortest_distances_of_other_pairs_Å": {"Ge–Ge": 3.95}, "lowest_mixture_of_other_formulas": [{"formula": "La3Rh4Ge4", "space_group": "Immm", "share_of_atoms": 0.458, "formation_energy_eV_per_atom": -0.993, "structure_is_from": "the Materials Project"}, {"formula": "LaF3", "space_group": "P-3c1", "share_of_atoms": 0.333, "formation_energy_eV_per_atom": -4.508, "structure_is_from": "the Materials Project"}, {"formula": "LaRh2Ge2", "space_group": "I4/mmm", "share_of_atoms": 0.208, "formation_energy_eV_per_atom": -0.967, "structure_is_from": "the Materials Project"}], "energy_above_that_mixture_meV_per_atom": 29}, "notes_on_the_results": {"notes": ["Through its 4 F, La shares edges with 4 La, and corners with 4 La (La–F–La 106°). That count leaves out Rh and Ge.", "No lower state came from starting with parallel or opposed spins."]}, "run_times": {"relaxation_and_ground_state": ["The learned potential PET-MAD, first guess at the structure, which DFT may not use (8 atoms): 21 s on 4 vCPUs (Intel Xeon).", "r²SCAN single point, 10 runs: from 7 s (8 atoms, 216 k-points, light settings) to 19 s (16 atoms, 144 k-points, spin-polarised, light settings) on 4 vCPUs (AMD EPYC), summing to 2.1 min.", "r²SCAN single point, 2 runs (16 atoms, spin-polarised, light settings): 8 s (147 k-points) and 13 s (108 k-points) on 16 vCPUs (AMD EPYC).", "r²SCAN relaxation (8 atoms, 294 k-points, 6 steps): 20 s on 4 vCPUs (AMD EPYC).", "r²SCAN single point with band energies (8 atoms, 294 k-points, bands at 160 k-points): 14 s on 4 vCPUs (AMD EPYC).", "Together these used 18 vCPU-minutes."]}}